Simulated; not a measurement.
{"title": "On α-AlF₃(01-12) at its fivefold site, SnCl₄ hands one Cl to one Al atom, and leaves with one of the surface's halogen atoms", "sort": "barrier of a ligand exchange", "process": "A model of a step in thermal atomic layer etching. Materials and reagents are varied systematically, so this pair needn't be a known or workable etch.", "equation": "F* + SnCl₄ → Cl* + SnFCl₃", "notation": "A star marks what is bound to the surface. Each gas is the one written molecule, though some would condense or form dimers, as those of Al and Ga do strongly.", "surface": "α-AlF₃(01-12) at its fivefold site. The reacting atom is one of the top Al atoms, chosen for its low coordination. It starts with 5 F as neighbours, of which no F is terminal. Only paths that hand the ligand to that atom were searched.", "series": [{"series": "On fluorides and fluorinated surfaces, SnCl₄ hands one Cl to a metal atom, and leaves with one of the surface's halogen atoms", "what_changes": "the surface", "here": "α-AlF₃(01-12) at its fivefold site"}, {"series": "On surfaces of AlF₃, SnCl₄ hands one Cl to a metal atom, and leaves with one of the surface's halogen atoms", "what_changes": "the face or the site", "here": "α-AlF₃(01-12) at its fivefold site"}, {"series": "On the fivefold site of the (01-12) face of a trifluoride of corner-sharing octahedra, SnCl₄ hands one Cl to a metal atom, and leaves with one of the surface's halogen atoms", "what_changes": "the compound", "here": "AlF₃"}, {"series": "On α-AlF₃(01-12) at its fivefold site, a reagent hands one Cl to one Al atom, and leaves with one of the surface's halogen atoms", "what_changes": "the reagent", "here": "SnCl₄"}, {"series": "On α-AlF₃(01-12) at its fivefold site, MCl₄ hands one Cl to one Al atom, and leaves with one of the surface's halogen atoms", "what_changes": "the central atom M", "here": "Sn"}], "method": {"slab": "The slab was cut from the crystal, at r²SCAN+rVV10's lattice, as a stoichiometric and nonpolar one whose ending the learned potential PET-MAD chose. Both its sides were relaxed in r²SCAN+rVV10 before its lowest atoms were held. For this record DFT relaxed all but the 56 held atoms of the slab's 192 (Al₄₈F₁₄₄), in a periodic cell of 13.87 by 13.87 Å at 88° (1.92 nm²) that is 27.5 Å high.", "dft": "Plane-wave PAW DFT, with a cutoff of 570 eV (around which the plane waves fade out), the Γ point alone, Gaussian smearing of 0.02 eV and a dipole correction. Each gas is one molecule in a box, at the same cutoff. Structures were converged on r²SCAN+rVV10's own forces, to 0.03 eV/Å unless a doubt says otherwise, by our optimiser, in which a learned potential only chooses the next point. Each energy is then a single point with a search for lower electronic states, magnetic ones included. The values in HSE06-D3(BJ), rev-vdW-DF2, RPBE and ωB97M-V are such single points on r²SCAN+rVV10's structures, and not those methods' own minima or saddles. RPBE has no dispersion term, so can put a state that dispersion binds, as it does a large adsorbed molecule, far too high.", "search": "Paths were searched with the potential PET-MAD (PET-MAD-S 1.6, learned from r²SCAN without spin), with D3(BJ) added. From 64 choices of reacting atoms it relaxed 202 poses with the bonds half made, tried to climb from 41 of them to saddles, and drove the bonds from 20 other starts, and found 21 paths, repeats included. The choices were of these sorts: Sn goes to a terminal F that isn't bonded to that Al atom; Sn goes to a bridging F of the same Al atom; Sn goes to a bridging F that isn't bonded to that Al atom. 2 of the lowest paths were then tried in DFT. The record gives one that runs downhill from the gas if there is one, and otherwise the lowest, preferring those without side reactions. A lower path, or another reaction altogether, may exist. Any barrier between the gas and the path's start wasn't searched for in DFT. Where a path's products lie above its saddle, it was ranked mostly by their energy in the potential. The potential also searched for deeper bound states, from about 30 starts in which the ligand had already passed. In r²SCAN+rVV10, none had a rise to the products over 0.1 eV above the path's largest.", "zero_point_terms": "They are harmonic, from the vibrations of 13 atoms at and around the reacting bonds, with all the others held.", "warnings": "The optimiser's points go through the program's interface for dynamics, which can warn of a trajectory's energy whenever the search jumps to an unrelated structure. A real change of electronic state at a given structure shows against its single point, and is then listed as a doubt."}, "known_errors": ["This sort missed our check against the temperatures at which chlorosilanes begin to exchange Cl for F on fluoride powders, which tests only an order. Over 14 cases, the path's highest point over the free reagent in r²SCAN+rVV10 put 16 of 22 like pairs (73%) in the measured order, where the mark was 75% and chance gives 50%. No other reagent or sort of surface was tested. Si(CH₃)₄, which doesn't react, lay above SiCl₄ on 5 of the 5 fluorides that have both values, where the mark was 5 of 6. No single step's measured barrier was found.", "A search with twice the effort and another seed led DFT to a highest saddle or a product over 0.1 eV lower in 8 of 28 repeated cases (by up to 1.19 eV), and to another sort of outcome in 3. On bare oxides alone, it found a lower one in 4 of 7. A finer k-mesh changed 14 cases' energies by 0.003 eV on average (0.4% of their mean size), and by at most 0.01.", "Molecules and crystals passed our check of the changes between like cases, against measured or tabulated enthalpies, which include the vibrations that these energies lack. r²SCAN+rVV10's mean errors, with their shares of the enthalpies' mean size, were 0.17 eV (5%) for 19 sublimations of halides, 0.10 eV (9%) for 13 gaseous dimers and adducts, 0.31 eV (33%) for 9 gas reactions that each exchange two to four F for Cl (half of it from InF₃ alone) and 0.33 eV (35%) for 4 reactions that form gaseous acetylacetonates. In the first two groups its values mostly lie above the enthalpies. On r²SCAN+rVV10's structures the four shares were 4, 8, 50 and 52% in HSE06-D3(BJ); 11, 10, 39 and 46% in rev-vdW-DF2; 43, 42, 41 and 53% in RPBE; 4, 5, 35 and 24% in ωB97M-V.", "Energies are electronic ones, extrapolated to no smearing, with no zero-point, thermal or entropy terms and no spin–orbit coupling. They hold for this slab and coverage, and the slab's size wasn't varied for this case."], "doubts": ["Some of these results are doubtful; see the notes after them."], "reacting_bonds": {"site_and_mechanism": "Sn goes to a terminal F that isn't bonded to that Al atom", "bonds_to_form": ["Cl194–Al16", "Sn193–F183"], "bonds_to_break": ["Sn193–Cl194"]}, "outcome": "No saddle was found. The atoms were dragged into the product's bonding, and fell out of it when they were let go. So as far as it was followed, the step needs only the rise to the products apart. The rest of the way to the gas wasn't calculated.", "values": [{"quantity": "rise with no saddle", "definition": "The energy of the products apart less that of the path's start. r²SCAN+rVV10 found no saddle on the way. The other methods didn't test for one.", "eV": {"r²SCAN+rVV10": 2.17, "HSE06-D3(BJ)": 1.98, "rev-vdW-DF2": 1.78, "RPBE": 0.52, "ωB97M-V": 2.04}, "agreement": "The slab's 4 methods with dispersion span 0.39 eV, or 18% of r²SCAN+rVV10's value.", "zero_point_term_to_add_eV": {"r²SCAN+rVV10": -0.05}}, {"quantity": "largest rise", "definition": "Each method's own largest rise from one state to a later one, between the reactants and the products, among the states that it calculated. In r²SCAN+rVV10 it's from the path's start to the products apart.", "eV": {"r²SCAN+rVV10": 2.17, "HSE06-D3(BJ)": 1.98, "rev-vdW-DF2": 1.78, "RPBE": 0.71, "ωB97M-V": 2.04}, "agreement": "The slab's 4 methods with dispersion span 0.39 eV, or 18% of r²SCAN+rVV10's value.", "zero_point_term_to_add_eV": {"r²SCAN+rVV10": -0.05}}, {"quantity": "adsorption energy", "definition": "The energy of the path's start less that of the reactants apart. It's negative where the gas binds. That state is a chemically bound adduct, with Sn193–F183 formed. Only places near the reacting sites were searched.", "eV": {"r²SCAN+rVV10": -1.5, "HSE06-D3(BJ)": -1.29, "rev-vdW-DF2": -1.1, "RPBE": 0.19, "ωB97M-V": -1.37}, "agreement": "The slab's 4 methods with dispersion agree on the sign, and span 0.40 eV, or 27% of r²SCAN+rVV10's value. RPBE, without dispersion, has the opposite sign to r²SCAN+rVV10.", "zero_point_term_to_add_eV": {"r²SCAN+rVV10": 0.04}}, {"quantity": "reaction energy", "definition": "The energy of the products apart less that of the reactants apart. It's negative where the step releases energy. The surface after was relaxed from this path's end, and may not be in its lowest form.", "eV": {"r²SCAN+rVV10": 0.68, "HSE06-D3(BJ)": 0.68, "rev-vdW-DF2": 0.68, "RPBE": 0.71, "ωB97M-V": 0.67}, "agreement": "The slab's 4 methods with dispersion agree on the sign, and span 0.01 eV, or 1% of r²SCAN+rVV10's value. RPBE, without dispersion, has the same sign as r²SCAN+rVV10.", "zero_point_term_to_add_eV": {"r²SCAN+rVV10": -0.01}}], "notes": ["Once the gas had left, the ligand moved to another atom, from Al16 to Al45."], "states": {"about": "All of these are r²SCAN+rVV10's, unless a key names another method. An atom's number is its place in the cell, and a bonded neighbour is any atom within about 1.3 times the sum of the covalent radii, which at a saddle can be a mere contact. Energies count from the surface before the step, with any arriving gas far away. A slab's gap and edges are those of the whole thin slab at its k-points, surface states and underside included, so they aren't the material's own. Where a molecule has no bound empty level, its LUMO is a state of its box. The dipole is the whole cell's, and is positive where its positive end is on top.", "in_order": [{"state": "the surface before the step", "is": "a minimum", "bonded_neighbours_Å": {"Al16": "F102 1.73, F103 1.75, F101 1.76, F100 1.76, F104 1.76", "F183": "Al45 1.66"}, "bader_charges_e": {"Al16": 2.66, "F183": -0.87}, "gap_eV": {"r²SCAN+rVV10": 6.76, "HSE06-D3(BJ)": 8.19}, "band_edges_from_the_vacuum_eV": {"r²SCAN+rVV10": {"highest_filled": -10.18, "lowest_empty": -3.42}, "HSE06-D3(BJ)": {"highest_filled": -11.36, "lowest_empty": -3.17}}, "dipole_e_Å": 0.0}, {"state": "the arriving gas", "is": "a molecule of SnCl₄", "lengths_Å": {"Sn193–Cl194": 2.29}, "bonded_neighbours_Å": {"Sn193": "Cl194 2.29, Cl195 2.29, Cl196 2.30, Cl197 2.30", "Cl194": "Sn193 2.29"}, "bader_charges_e": {"Sn193": 2.08, "Cl194": -0.52}, "homo_lumo_gap_eV": {"r²SCAN+rVV10": 4.75, "HSE06-D3(BJ)": 5.72}}, {"state": "the path's start", "is": "a minimum", "energy_eV": -1.5, "lengths_Å": {"Cl194–Al16": 2.49, "Sn193–F183": 2.12, "Sn193–Cl194": 2.45}, "bonded_neighbours_Å": {"Al16": "F101 1.77, F103 1.77, F104 1.78, F102 1.79, F100 1.80, Cl194 2.49", "F183": "Al45 1.75, Sn193 2.12", "Sn193": "F183 2.12, Cl197 2.28, Cl196 2.29, Cl194 2.45, Cl195 2.45", "Cl194": "Sn193 2.45, Al16 2.49"}, "bader_charges_e": {"Al16": 2.65, "F183": -0.84, "Sn193": 2.19, "Cl194": -0.59, "sum over the atoms from the gas": 0.05}, "gap_eV": {"r²SCAN+rVV10": 3.69, "HSE06-D3(BJ)": 4.68}, "dipole_e_Å": 0.54, "other_bonds_since_the_reactants": "Al44–Cl195 formed"}, {"state": "the path's end", "is": "no minimum, but the point to which the atoms were dragged", "energy_eV": -0.96, "lengths_Å": {"Cl194–Al16": 2.29, "Sn193–F183": 2.06, "Sn193–Cl194": 3.04}, "other_bonds_since_the_reactants": "Al44–Cl195 formed"}, {"state": "the surface after the step", "is": "a minimum", "lengths_Å": {"Cl194–Al16": 3.94}, "bonded_neighbours_Å": {"Al16": "F102 1.73, F103 1.75, F101 1.76, F104 1.76, F100 1.77", "Cl194": "Al45 2.14"}, "bader_charges_e": {"Al16": 2.66, "Cl194": -0.81}, "gap_eV": {"r²SCAN+rVV10": 5.26, "HSE06-D3(BJ)": 6.18}, "band_edges_from_the_vacuum_eV": {"r²SCAN+rVV10": {"highest_filled": -8.7, "lowest_empty": -3.44}, "HSE06-D3(BJ)": {"highest_filled": -9.37, "lowest_empty": -3.18}}, "dipole_e_Å": -0.01, "other_bonds_since_the_reactants": "Al45–Cl194 formed"}, {"state": "the leaving gas", "is": "a molecule of SnCl₃F", "lengths_Å": {"Sn193–F183": 1.9}, "bonded_neighbours_Å": {"F183": "Sn193 1.90", "Sn193": "F183 1.90, Cl197 2.29, Cl195 2.29, Cl196 2.29"}, "bader_charges_e": {"F183": -0.69, "Sn193": 2.24}, "homo_lumo_gap_eV": {"r²SCAN+rVV10": 4.89, "HSE06-D3(BJ)": 5.87}}]}, "structures": {"about": "Positions in Å of the reacting groups and the atoms that hold them, with the vacuum along +z. The minima and saddles are r²SCAN+rVV10's. The slab is periodic in its plane, so two bonded atoms may be printed a cell apart.", "the path's start": "Al16 10.97 3.87 14.70; Al44 14.54 7.30 14.70; Al45 14.47 3.81 14.76; F100 12.73 4.13 14.42; F101 10.71 5.59 15.01; F102 10.60 4.13 12.96; F103 9.27 3.54 15.09; F104 11.24 2.13 14.44; F183 14.27 4.15 16.47; Sn193 13.25 5.22 17.99; Cl194 11.47 3.77 17.14; Cl195 14.80 6.91 17.13; Cl196 11.90 6.66 19.15; Cl197 14.40 4.00 19.53", "the surface after the step": "Al16 10.92 3.88 14.53; Al44 14.53 7.34 14.53; Al45 14.42 3.86 14.91; F100 12.67 4.09 14.36; F101 10.81 5.52 15.13; F102 10.51 4.20 12.88; F103 9.30 3.56 15.10; F104 11.21 2.14 14.42; Cl194 13.99 4.39 16.95"}, "notes_on_the_results": {"doubts": ["The path was followed only to where the leaving halogen is still bonded to the surface, so a saddle may follow, and the rise may be larger."]}, "run_times": ["search for a molecule's low forms with the learned potential OrbMol-v2, 2 runs (5 atoms): 13 to 14 s each on 8 vCPUs (AMD EPYC).", "search for the step's paths with the learned potential PET-MAD and D3(BJ) (197 atoms): 9,508 s on 16 vCPUs (AMD EPYC).", "r²SCAN+rVV10 relaxation, with the learned potential PET-MAD choosing the steps, 11 runs (192 to 197 atoms): 61 to 416 s each on 16 vCPUs (AMD EPYC, Intel Xeon).", "r²SCAN+rVV10 single point, with a search for lower electronic states, 13 runs (192 to 197 atoms): 75 to 549 s each on 16 vCPUs (AMD EPYC, Intel Xeon).", "r²SCAN+rVV10 relaxation of a molecule in the DFT code, with the learned potential PET-MAD choosing the steps, 3 runs (5 atoms): 15 to 94 s each on 8 vCPUs (AMD EPYC, Intel Xeon).", "r²SCAN+rVV10 single point of a molecule in the DFT code, with a search for lower electronic states, 5 runs (5 atoms): 20 to 72 s each on 8 vCPUs (AMD EPYC, Intel Xeon).", "r²SCAN+rVV10 search for saddles and their ends in the DFT code, with the learned potential PET-MAD choosing the steps (197 atoms): 7,149 s on 16 vCPUs (Intel Xeon).", "rev-vdW-DF2 single point of a molecule in the DFT code, with a search for lower electronic states, 4 runs (5 atoms): 17 to 82 s each on 8 vCPUs (AMD EPYC, Intel Xeon).", "RPBE single point of a molecule in the DFT code, with a search for lower electronic states, 4 runs (5 atoms): 9 to 54 s each on 8 vCPUs (AMD EPYC, Intel Xeon).", "HSE06-D3(BJ) single point of a molecule in the DFT code, with a search for lower electronic states, 2 runs (5 atoms): 20 to 175 s each on 8 vCPUs (AMD EPYC, Intel Xeon).", "ωB97M-V single point of a molecule in the DFT code, with a search for lower electronic states, 2 runs (5 atoms): 51 to 242 s each on 8 vCPUs (AMD EPYC, Intel Xeon).", "rev-vdW-DF2 single point, with a search for lower electronic states, 3 runs (192 atoms): 48 to 57 s each on 16 vCPUs (AMD EPYC).", "RPBE single point, with a search for lower electronic states, 3 runs (192 atoms): 39 to 53 s each on 16 vCPUs (AMD EPYC).", "HSE06-D3(BJ) single point, with a search for lower electronic states (192 atoms): 21 s on one H100.", "ωB97M-V single point, with a search for lower electronic states, 3 runs (192 atoms): 36 to 45 s each on one H200.", "rev-vdW-DF2 single points on 2 structures in the DFT code, with a search for lower electronic states (197 atoms): 157 s on 16 vCPUs (AMD EPYC).", "RPBE single points on 2 structures in the DFT code, with a search for lower electronic states (197 atoms): 92 s on 16 vCPUs (AMD EPYC).", "HSE06-D3(BJ) single points on 2 structures in the DFT code, with a search for lower electronic states (197 atoms): 36 s on one H100.", "ωB97M-V single points on 2 structures in the DFT code, with a search for lower electronic states (197 atoms): 82 s on one H100.", "r²SCAN+rVV10 force constants by finite differences in the DFT code, 3 runs (192 to 197 atoms): 584 to 5,026 s each on 16 vCPUs (AMD EPYC, Intel Xeon).", "r²SCAN+rVV10 force constants by finite differences in the DFT code, 2 runs (5 atoms): 98 to 253 s each on 8 vCPUs (AMD EPYC, AMD EPYC 9755).", "search for bound states with the learned potential PET-MAD and D3(BJ) (197 atoms): 448 s on 16 vCPUs (AMD EPYC).", "HSE06-D3(BJ) single point, with a search for lower electronic states, 2 runs (192 atoms): 16 to 17 s each on one H200.", "search for low forms with the learned potential PET-MAD and D3(BJ) (192 atoms): 3,221 s on 16 vCPUs (AMD EPYC).", "r²SCAN+rVV10 relaxation of a molecule in the DFT code, with the learned potential OrbMol-v2 choosing the steps, 2 runs (5 atoms): 16 to 20 s each on 16 vCPUs (AMD EPYC).", "HSE06-D3(BJ) single point of a molecule in the DFT code, with a search for lower electronic states, 2 runs (5 atoms): 8 to 11 s each on one H200.", "ωB97M-V single point of a molecule in the DFT code, with a search for lower electronic states, 2 runs (5 atoms): 11 to 16 s each on one H200."]}